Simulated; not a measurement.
{"formula": "BaF4", "space_group": "P2_1/m", "property": "dielectric response", "method": {"name": "r²SCAN perturbation theory, at 0 K", "program": "dft", "known_error": "In our tests against measurements, in r²SCAN, electronic permittivities of main-group and closed-shell compounds were typically 4% too high (65 crystals), and static ones under 20 were 4% off (85, mostly measured at room temperature)."}, "notes": ["The indices and the reflectance, at normal incidence, hold well below the gap and above the vibrations, and the polarisability is by Clausius and Mossotti's relation. A single permittivity is a mean over directions, and the single index and the reflectance follow from the mean electronic permittivity. The principal indices are listed lowest first, and the birefringence is their spread.", "Tensors have x along a and y in the plane of a and b, and a Born tensor is that of the atom at its site's listed position, with a row for each direction of the field. An element's sites are numbered in the structure's order.", "The listed frequencies are harmonic, at Γ and transverse, with each degenerate set given once. Stability away from Γ wasn't calculated.", "The remaining notes are on the crystal's structure and ground state.", "The gap of a halide in r²SCAN is typically 25 to 35% too narrow, by our tests."], "caution": "Some of these results are doubtful; see the notes after them.", "structure": {"cell": {"a": 4.569, "b": 4.696, "c": 6.552, "beta": 92.22}, "sites": [["Ba", "2e", 0.2491, 0.25, 0.2516], ["F", "2e", 0.1072, 0.25, 0.6792], ["F", "2e", 0.3976, 0.25, 0.8244], ["F", "2e", 0.7352, 0.25, 0.4928], ["F", "2e", 0.7657, 0.25, 0.0082]], "relaxed_in": "r²SCAN", "starting_structure": "a calculated one from the Open Quantum Materials Database"}, "values": {"static_permittivity": 17.4, "electronic_permittivity": 3.99, "ionic_permittivity": 13.4, "refractive_index": 2.0, "principal_refractive_indices": [1.503, 1.503, 2.729], "birefringence": 1.226, "reflectance_below_the_gap": 0.111, "electronic_polarisability_Å3_per_formula_unit": 8.37, "static_permittivity_tensor": [[24.3, 0, 10.5], [0, 10.1, 0], [10.5, 0, 17.8]], "electronic_permittivity_tensor": [[5.62, 0, 2.48], [0, 2.26, 0], [2.48, 0, 4.09]], "born_charges_e": [{"site": "Ba", "mean": 2.8, "tensor": [[2.93, 0, 0.19], [0, 2.67, 0], [0.19, 0, 2.81]]}, {"site": "F1", "mean": 0.22, "tensor": [[0.8, 0, 0.88], [0, -0.4, 0], [0.88, 0, 0.25]]}, {"site": "F2", "mean": 0.28, "tensor": [[0.92, 0, 0.97], [0, -0.39, 0], [0.97, 0, 0.32]]}, {"site": "F3", "mean": -1.65, "tensor": [[-2.31, 0, -1.01], [0, -0.95, 0], [-1.0, 0, -1.69]]}, {"site": "F4", "mean": -1.65, "tensor": [[-2.33, 0, -1.03], [0, -0.93, 0], [-1.04, 0, -1.69]]}], "infrared_active_frequencies_cm-1": [118, 119, 121, 136, 199, 201, 236, 236, 319, 327, 344, 566], "permittivity_that_each_adds": [1.83, 2.57, 0.74, 0.98, 4.55, 2.67, 0.02, 0.02, 0.0, 0.0, 0.0, 0.0], "other_optical_frequencies_cm-1": [8, 62, 85, 125, 147, 151, 201, 201, 213, 235, 266, 316, 321, 321, 511], "highest_polar_longitudinal_frequency_cm-1": 566}, "ground_state": {"method": "r²SCAN", "program": "dft", "energy_above_hull_meV_per_atom": 12, "magnetic_order": "none"}, "notes_on_the_results": {"notes": ["The k-mesh may be coarse for the vibrations. It wasn't refined further, since a small error in their forces would change the static permittivity by under 4%.", "Of the 13.4 that the ions add to the mean permittivity, 4.55 comes from the vibration at 199 cm⁻¹ (kinetic energy 99% F), 2.67 from that at 201 cm⁻¹ (100% F) and 2.57 from that at 119 cm⁻¹ (65% F and 35% Ba). The lowest vibration that adds 0.1 or more is at 118 cm⁻¹ (75% F and 25% Ba), and adds 1.83. The polar vibrations' mean frequency, weighted by what each adds and taken over inverse squares, is 150 cm⁻¹.", "The lowest optical vibration's kinetic energy is 67% Ba and 33% F, and the highest one's 100% F.", "The lowest frequency is too near zero to tell whether the crystal would distort, since for such a vibration a real one under 20 cm⁻¹ can't be told from an imaginary one.", "The structure's symmetry forbids piezoelectricity.", "The remaining notes are on the crystal's structure and ground state.", "The crystal's structure is within 0.1 Å of space group R-3m.", "The crystal's relaxation began in space group P-1 with 10 atoms in the primitive cell, and ended within 0.03 Å of the higher symmetry of space group P2_1/m."]}, "run_times": {"this_property": ["r²SCAN DFPT Γ-point phonons, permittivity and Born charges with their ground state (10 atoms, 96 k-points, further k-points of its own for the field's response): 38 s on 16 vCPUs (AMD EPYC)."]}}